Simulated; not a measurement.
{"formula": "TbHo3S6", "space_group": "P2_1/m", "property": "point defect", "of": {"defect": "interstitial H"}, "method": {"name": "DD-RSH-CAM supercell at one k-point, with the atoms held where r²SCAN left them after a search in PBEsol, and corrected for its size", "program": "VASP 6.6.1, with our DFT code for the band gap and the permittivities, and pydefect 0.10.1 for the correction", "known_error": "Hydrogen's levels were 0.13 eV from measured ones on average in eight semiconductors."}, "notes": ["Charges from +1 to −1 were calculated, in a supercell of 60 atoms whose images lie 11.0 Å apart. There, at one mean-value k-point, away from Γ, VASP relaxed eleven defect structures with PBEsol, and then, with r²SCAN, the best at each charge that the defect held. A relaxation stops, often at its first step in the second functional, once it is predicted to gain under 4 meV more in the first or 8 meV in the second, and that gain is counted. One that runs out of steps may have up to 50 meV left. The size correction (after Kumagai and Oba) uses a static permittivity of 14.6 to 17.7 by axis.", "Only its likeliest places were calculated, so a lower one may have been missed. Only the nearest neighbours are listed, so longer bonds may be left out.", "The remaining notes are on the crystal's structure and ground state.", "Tb and Ho are calculated as trivalent, with their 4f electrons held in the core, so those moments and levels are left out. Their PAW files are pslibrary's, regenerated with an added f projector that was set by agreement with VASP.", "The gap in r²SCAN is typically 20 to 30% too narrow, by our tests."], "values": {"host_band_gap_eV": 2.19, "stable_charges": [1, -1], "transition_levels": [{"charges": "+1/-1", "above_valence_band_eV": 1.76, "below_conduction_band_eV": 0.43}]}, "structure": {"cell": {"a": 10.966, "b": 3.925, "c": 11.233, "beta": 108.77}, "sites": [["Tb", "2e", 0.0452, 0.25, 0.1913], ["Ho", "2e", 0.1611, 0.25, 0.5843], ["Ho", "2e", 0.4343, 0.25, 0.3317], ["Ho", "2e", 0.682, 0.25, 0.0032], ["S", "2e", 0.1122, 0.25, 0.9626], ["S", "2e", 0.3973, 0.25, 0.5623], ["S", "2e", 0.4774, 0.25, 0.1127], ["S", "2e", 0.7433, 0.25, 0.7757], ["S", "2e", 0.8077, 0.25, 0.2509], ["S", "2e", 0.9184, 0.25, 0.5975]], "relaxed_in": "r²SCAN", "starting_structure": "a calculated one from the Alexandria database"}, "ground_state": {"method": "r²SCAN", "program": "our DFT code", "energy_above_hull_meV_per_atom": 3, "magnetic_order_without_4f_moments": "none"}, "notes_on_the_results": {"notes": ["VASP then ran DD-RSH-CAM on three of the defect's structures and on the perfect cell, with the atoms held. Those are the states that were stable in r²SCAN or might become so, and the hybrid hasn't tested any other charge. The valence-band top is the perfect cell's highest level, moved by r²SCAN's step from its k-point to the true top, and the gap of 2.2 eV is DD-RSH-CAM's by our DFT code. The 4f electrons of Tb and Ho are held in the core, so any band edge, level or trapping that they would bring is left out. DD-RSH-CAM's share of exact exchange falls from 100% at short range to 16% at long range, which is the inverse of the crystal's electronic permittivity, and is half way between at 0.4 Å.", "As the Fermi level rises through the gap, the defect's charge goes from +1 to −1. (+1/−1) lies 1.76 eV above the valence-band top and 0.43 eV below the conduction-band bottom. It takes more than one electron at once (negative U), and there the charge 0 lies 0.39 eV higher by a hydrogen-like estimate.", "Counting from the valence-band top, the study from r²SCAN's energies, in HSE06's gap of 1.9 eV, has (+1/−1) at 1.53 eV. That puts (+1/−1) 0.36 eV below HSE06's conduction-band bottom.", "At a charge of +1, it has 1 S at 1.44 Å. At a charge of −1, it has 2 Ho at 2.03 Å."]}, "run_times": {"this_property": ["Our DFT code, r²SCAN DFPT permittivity and Born charges with their ground state (20 atoms, 48 k-points, 336-point k-mesh for the field's response in a reduced basis): 8.6 min on 16 vCPUs (Intel Xeon).", "Our DFT code, RPA@r²SCAN dielectric matrix at one q-point with its ground state (20 atoms, 2 k-points, 1,909 empty bands, 150 eV screening cutoff): 1.8 min on 16 vCPUs (Intel Xeon).", "Our DFT code, DD-RSH-CAM single point (20 atoms, 48 k-points): 3.8 min on 32 vCPUs (Intel Xeon).", "Our DFT code, r²SCAN single point (20 atoms, 24 k-points): 16 s on 4 vCPUs (Intel Xeon).", "Our DFT code, HSE06 single point (20 atoms, 48 k-points): 2.0 min on 32 vCPUs (Intel Xeon).", "Our DFT code, r²SCAN single point with band energies (20 atoms, 48 k-points, bands at 4 k-points): 31 s on 4 vCPUs (Intel Xeon).", "Our DFT code, r²SCAN DFPT Γ-point phonons, permittivity and Born charges with their ground state (20 atoms, 48 k-points, 336-point k-mesh for the field's response in a reduced basis): 26 min on 16 vCPUs (Intel Xeon).", "pydefect, finite-size charge corrections, 13 runs: 2 to 3 s each on 4 vCPUs, summing to 27 s.", "Its runs, timed or not, include those on the perfect crystal, and the semilocal search for the defect's structures."]}}